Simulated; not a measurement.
{"material": "amorphous SiO₂/largely crystalline HfO₂ with an oxide layer of 50% Al and 50% Eu", "family": "dipole layers between amorphous silica and largely crystalline hafnia", "design": {"dopant": "Eu", "codopant": "Al", "share": 50}, "added_cations_1e14_per_cm2": {"Al": 3.63, "Eu": 3.63}, "method": "Learned potentials made this structure. NEP89 quenched the two films, and PET-MAD relaxed them, and then, with every mass set to 25 u, melted the middle of the stack at 5000 K, held it at 3200 K for 4.5 ps, cooled it to 1400 K in 9 ps and then to 100 K, and relaxed it. r²SCAN in VASP at 420 eV (PAW, Γ point, dipole correction) then relaxed it for up to 12 steps, towards 0.12 eV/Å. Atoms tagged 0 stayed where the potentials put them, and those tagged 2 moved as one body. A threshold shift is the vacuum step of a blank, which is the same stack with a layer of HfO₂, less this stack's. The learned potential is poor for open 4f shells, so it melted Y in place of Eu, and only the DFT relaxation tells the two apart. There Eu is trivalent, with its 4f electrons held in the core, so their levels are left out of the gap. Our DFT code has no PAW file of Eu, Gd or Yb with 4f in the core, so VASP calculated these cells. The undoped ones are our DFT code's.", "check_against_measurements": "This method missed its check: for six elements, differences between mean shifts were 0.32 V off, where 0.25 was allowed and predicting no change gives 0.44. That supports a large change's direction, and not its size. The other quantities are unchecked. Measured with Al alone, in other stacks: +40 mV for each 10¹⁴/cm² (Suarez-Segovia et al., IEEE Electron Device Letters), and +0.12 V for 0.56 nm of its oxide (Zheng et al., IEEE Transactions on Electron Devices, 2022). No measured shift was compared for Eu.", "limits": "There is no silicon channel, gate metal or fixed charge, and the layer was put at the interface by hand. The potentials have no explicit long-range electrostatics. PET-MAD's energies favour large dipoles more than r²SCAN's do, so it probably exaggerates differences between layers. The slab's free faces can set its gap. The melt's height is fixed by an assumed volume for each oxide, which the added thickness mostly repeats.", "note": "This is one small glass. Its step scatters from glass to glass by 0.6 to 1.2 V, depending on the layer, so only the mean of many is a prediction. A state's shares are of its weight inside VASP's PAW spheres, and another division would give other shares.", "zero_of_the_shifts": "The blank only adds HfO₂ to HfO₂, which should shift nothing, yet its vacuum step lies 0.26 ± 0.05 V from that of the stack with no layer, for an unknown cause. So the zero of these shifts is unsure by about that much, and those from the blank were mostly more negative than the measured ones. This layer's mean shift is negative from the blank and positive from the stack with no layer, so the calculation doesn't show which way it moves a threshold.", "threshold_shift_of_all_cells_V": {"mean": -0.202, "standard_error": 0.072, "cells": 128, "mean_from_the_stack_with_no_layer": 0.062}, "r2SCAN": {"vacuum_step_hafnia_less_silica_eV": -1.666, "slab_gap_eV": 4.187, "highest_filled_state_shares": {"O": 0.97, "Si": 0.0, "Hf": 0.0, "Al": 0.0, "Eu": 0.02}, "lowest_empty_state_shares": {"O": 0.14, "Si": 0.0, "Hf": 0.86, "Al": 0.0, "Eu": 0.0}, "threshold_shift_V": 0.75, "largest_force_left_eV_per_angstrom": 0.468, "dopants": {"Al": {"effective_coordination_number": 4.11, "oxygen_bond_angstrom": 1.763, "share_of_its_oxygens_on_Si": 0.36, "share_of_its_oxygens_on_Hf": 0.5}, "Eu": {"effective_coordination_number": 5.53, "oxygen_bond_angstrom": 2.359, "share_of_its_oxygens_on_Si": 0.33, "share_of_its_oxygens_on_Hf": 0.67}}, "Si_O_Si_bridges": 42, "oxygens_on_one_Si": 12, "O_O_bonds": 0}, "structure_from_the_learned_potentials": {"cell_angstrom": [10.5, 10.5, 29.0], "elements": "O O O O O O O O O O Si O O Si O Si O Si Si Si O O Si O Si Si O O O O O O O O O Si Si Si Si O O O O Si Si Si Si O O O O O O Si O Si Si Si O Si Si O O O Si O O O O O O O O O Hf O O Hf O O O O Hf Hf O Hf Hf O O O O O O O Hf Hf Hf O O O Hf O O O O Hf O O O O O Hf Hf O O O O Hf O O O Hf Hf O O Hf Hf O O O Hf O Hf O O Hf Hf O Hf O Hf O O O O O O Al Al Eu O O O O O Eu O O O Al Eu O Al Eu", "tags": "11111101011001100110110011000111111010000000110010101101010001010100000021221212222211112112111112211221111222121222221121212211222221111121221111111111111111111111", "positions_angstrom": [[10.272, 2.098, 10.972], [6.76, 3.015, 19.428], [9.267, 9.865, 10.924], [1.252, 0.302, 10.02], [9.994, 4.614, 10.898], [8.348, 3.333, 12.589], [4.453, 9.65, 6.902], [9.01, 0.555, 13.296], [8.537, 1.467, 6.453], [8.923, 6.854, 11.124], [4.426, 5.329, 12.388], [7.376, 3.233, 5.14], [0.946, 4.693, 7.142], [3.794, 9.849, 13.934], [5.612, 0.19, 10.707], [6.876, 3.673, 9.064], [5.668, 2.308, 6.665], [5.656, 9.37, 11.61], [1.299, 1.898, 10.317], [7.638, 4.477, 6.181], [7.527, 4.758, 10.079], [6.979, 2.123, 9.57], [7.037, 1.801, 5.926], [3.736, 7.984, 8.961], [1.684, 0.802, 15.116], [10.269, 10.22, 9.691], [4.227, 7.091, 6.554], [0.634, 2.072, 6.734], [2.06, 8.692, 7.036], [9.109, 8.408, 13.248], [3.24, 4.297, 12.611], [4.272, 6.088, 10.913], [7.01, 9.508, 12.462], [2.07, 2.202, 14.435], [0.438, 3.571, 13.015], [10.15, 5.696, 7.166], [9.16, 6.852, 12.756], [1.544, 3.213, 7.472], [5.978, 0.838, 9.313], [6.539, 0.26, 5.549], [0.088, 8.867, 8.868], [5.784, 6.479, 8.531], [7.687, 3.846, 7.68], [4.573, 2.698, 7.791], [7.236, 4.41, 13.238], [4.869, 7.096, 9.767], [0.469, 8.68, 7.286], [9.09, 5.178, 6.041], [5.802, 8.097, 10.631], [5.279, 3.87, 8.706], [5.907, 4.616, 12.344], [10.352, 9.984, 6.51], [2.365, 2.1, 11.459], [8.62, 9.79, 12.433], [9.738, 0.863, 8.641], [9.812, 3.343, 11.846], [5.798, 6.813, 6.924], [8.951, 5.561, 10.133], [4.536, 1.378, 8.747], [9.944, 0.983, 7.04], [3.575, 8.362, 7.372], [7.977, 5.876, 13.36], [6.461, 5.6, 6.095], [0.149, 0.837, 15.77], [6.073, 9.755, 6.765], [4.277, 9.27, 12.481], [9.519, 5.755, 8.659], [6.605, 8.215, 6.613], [3.15, 3.108, 7.131], [6.627, 10.364, 8.181], [1.504, 2.949, 9.059], [10.481, 7.232, 6.769], [5.019, 1.488, 22.042], [4.664, 7.958, 18.647], [1.517, 8.209, 23.432], [1.514, 9.463, 21.849], [2.796, 0.54, 16.261], [6.766, 5.624, 22.331], [6.751, 8.245, 19.849], [1.519, 6.737, 22.044], [6.765, 4.25, 23.802], [8.513, 9.465, 21.849], [10.266, 5.626, 22.332], [5.018, 2.957, 23.433], [8.492, 7.641, 18.202], [1.382, 3.943, 19.702], [10.146, 1.448, 17.949], [9.009, 10.251, 17.948], [8.516, 6.74, 22.042], [9.354, 4.161, 15.18], [3.293, 10.385, 20.158], [1.52, 4.212, 21.852], [6.85, 0.195, 20.218], [8.66, 2.602, 17.097], [3.281, 6.532, 18.472], [1.337, 9.511, 19.788], [3.138, 1.504, 17.941], [3.268, 1.81, 23.859], [3.266, 4.251, 23.81], [3.465, 6.213, 16.485], [8.457, 4.036, 19.745], [10.262, 1.811, 23.859], [3.268, 7.061, 23.86], [6.858, 5.474, 20.139], [10.166, 0.17, 20.244], [6.542, 6.912, 18.29], [6.494, 8.282, 16.695], [6.766, 9.501, 23.807], [8.517, 1.493, 22.033], [5.017, 6.74, 22.04], [3.205, 5.42, 20.201], [10.264, 0.375, 22.332], [5.107, 4.008, 19.775], [6.765, 7.059, 23.859], [10.266, 7.061, 23.858], [5.023, 9.464, 21.847], [5.014, 4.212, 21.851], [3.266, 0.375, 22.332], [10.224, 8.161, 19.897], [7.024, 5.444, 16.703], [1.516, 1.488, 22.049], [5.211, 9.658, 19.718], [5.018, 8.209, 23.431], [0.061, 6.31, 13.394], [3.267, 9.502, 23.801], [8.516, 2.959, 23.428], [5.492, 9.972, 16.12], [3.706, 3.309, 16.76], [8.517, 4.217, 21.846], [6.771, 1.808, 23.856], [8.516, 8.21, 23.433], [10.265, 4.253, 23.803], [6.769, 0.372, 22.331], [1.569, 5.239, 18.086], [7.319, 0.115, 15.685], [10.392, 6.779, 18.36], [8.521, 9.303, 19.722], [0.014, 7.506, 16.513], [1.516, 2.961, 23.436], [9.138, 5.054, 18.107], [3.267, 5.623, 22.336], [10.262, 9.502, 23.804], [10.402, 5.342, 20.221], [1.432, 0.451, 18.414], [4.845, 0.455, 14.438], [5.045, 5.324, 18.268], [4.019, 8.701, 15.106], [0.158, 4.8, 14.294], [2.105, 4.12, 16.679], [5.122, 4.809, 15.848], [4.91, 0.299, 17.924], [4.334, 6.173, 13.805], [3.335, 2.891, 19.545], [1.608, 4.944, 15.218], [1.83, 7.878, 18.672], [2.506, 7.025, 14.81], [10.138, 2.791, 19.589], [1.336, 2.805, 17.633], [6.77, 3.673, 14.614], [2.2, 2.985, 12.908], [8.701, 8.832, 16.279], [2.148, 10.115, 13.988], [8.438, 4.366, 16.638], [8.443, 1.849, 14.881]]}, "structure_after_r2SCAN": {"cell_angstrom": [10.5, 10.5, 29.0], "elements": "O O O O O O O O O O Si O O Si O Si O Si Si Si O O Si O Si Si O O O O O O O O O Si Si Si Si O O O O Si Si Si Si O O O O O O Si O Si Si Si O Si Si O O O Si O O O O O O O O O Hf O O Hf O O O O Hf Hf O Hf Hf O O O O O O O Hf Hf Hf O O O Hf O O O O Hf O O O O O Hf Hf O O O O Hf O O O Hf Hf O O Hf Hf O O O Hf O Hf O O Hf Hf O Hf O Hf O O O O O O Al Al Eu O O O O O Eu O O O Al Eu O Al Eu", "tags": "11111101011001100110110011000111111010000000110010101101010001010100000021221212222211112112111112211221111222121222221121212211222221111121221111111111111111111111", "positions_angstrom": [[10.51, 2.06, 11.044], [7.488, 3.526, 19.394], [9.484, 9.942, 10.997], [1.372, 0.297, 9.924], [10.095, 4.598, 10.836], [8.634, 3.296, 12.608], [4.453, 9.65, 6.902], [9.315, 0.415, 13.537], [8.537, 1.467, 6.453], [9.023, 6.852, 11.085], [4.699, 5.424, 12.407], [7.376, 3.233, 5.14], [0.946, 4.693, 7.142], [4.324, 9.924, 14.044], [5.682, 0.244, 10.748], [6.876, 3.673, 9.064], [5.668, 2.308, 6.665], [5.879, 9.406, 11.594], [1.48, 1.87, 10.279], [7.638, 4.477, 6.181], [7.574, 4.731, 10.09], [6.984, 2.124, 9.547], [7.037, 1.801, 5.926], [3.736, 7.984, 8.961], [2.249, 0.992, 15.13], [10.358, 10.245, 9.675], [4.227, 7.091, 6.554], [0.634, 2.072, 6.734], [2.06, 8.692, 7.036], [9.31, 8.379, 13.238], [3.454, 4.454, 12.562], [4.501, 6.174, 10.946], [7.259, 9.558, 12.395], [2.524, 2.277, 14.241], [0.768, 3.635, 12.924], [10.15, 5.696, 7.166], [9.367, 6.849, 12.695], [1.544, 3.213, 7.472], [5.978, 0.838, 9.313], [6.539, 0.26, 5.549], [0.088, 8.867, 8.868], [5.784, 6.479, 8.531], [7.687, 3.846, 7.68], [4.573, 2.698, 7.791], [7.5, 4.383, 13.195], [4.948, 7.175, 9.756], [0.469, 8.68, 7.286], [9.09, 5.178, 6.041], [5.939, 8.206, 10.521], [5.279, 3.87, 8.706], [6.119, 4.56, 12.378], [10.352, 9.984, 6.51], [2.649, 2.136, 11.305], [8.86, 9.799, 12.501], [9.738, 0.863, 8.641], [10.077, 3.366, 11.826], [5.798, 6.813, 6.924], [8.996, 5.537, 10.13], [4.536, 1.378, 8.747], [9.944, 0.983, 7.04], [3.575, 8.362, 7.372], [8.204, 5.86, 13.307], [6.461, 5.6, 6.095], [0.743, 1.03, 15.816], [6.073, 9.755, 6.765], [4.603, 9.243, 12.591], [9.519, 5.755, 8.659], [6.605, 8.215, 6.613], [3.15, 3.108, 7.131], [6.627, 10.364, 8.181], [1.504, 2.949, 9.059], [10.481, 7.232, 6.769], [5.818, 2.008, 21.911], [5.427, 8.488, 18.392], [2.316, 8.73, 23.301], [2.313, 9.983, 21.718], [3.463, 0.941, 16.202], [7.564, 6.145, 22.2], [7.504, 8.734, 19.649], [2.318, 7.258, 21.913], [7.564, 4.77, 23.671], [9.312, 9.985, 21.718], [11.065, 6.147, 22.2], [5.817, 3.478, 23.302], [9.29, 8.099, 18.044], [2.123, 4.414, 19.626], [10.894, 1.879, 18.077], [9.737, 10.709, 17.884], [9.315, 7.261, 21.91], [9.86, 4.364, 15.114], [4.071, 10.827, 20.095], [2.319, 4.732, 21.721], [7.62, 0.666, 20.097], [9.403, 3.047, 17.266], [4.042, 7.029, 18.363], [2.14, 10.002, 19.678], [3.876, 2.048, 17.779], [4.067, 2.33, 23.728], [4.065, 4.771, 23.679], [3.863, 6.367, 16.442], [9.205, 4.512, 19.635], [11.061, 2.332, 23.728], [4.067, 7.582, 23.728], [7.646, 5.983, 20.005], [10.936, 0.693, 20.091], [7.34, 7.363, 18.119], [7.256, 8.591, 16.48], [7.565, 10.022, 23.676], [9.316, 2.013, 21.902], [5.816, 7.26, 21.909], [4.049, 5.981, 20.098], [11.063, 0.896, 22.201], [5.854, 4.551, 19.66], [7.564, 7.579, 23.727], [11.065, 7.581, 23.726], [5.822, 9.984, 21.716], [5.813, 4.733, 21.72], [4.065, 0.896, 22.2], [10.997, 8.676, 19.784], [7.797, 5.819, 16.645], [2.314, 2.008, 21.918], [5.976, 10.146, 19.597], [5.817, 8.729, 23.3], [0.318, 6.356, 13.22], [4.066, 10.022, 23.669], [9.315, 3.48, 23.297], [6.076, 10.218, 16.156], [4.367, 3.736, 16.632], [9.316, 4.737, 21.715], [7.57, 2.328, 23.725], [9.315, 8.73, 23.302], [11.064, 4.773, 23.672], [7.568, 0.893, 22.2], [2.274, 5.734, 18.108], [7.819, 0.54, 15.876], [11.169, 7.258, 18.293], [9.276, 9.758, 19.603], [0.928, 7.899, 16.364], [2.315, 3.481, 23.305], [9.941, 5.529, 18.026], [4.066, 6.143, 22.205], [11.06, 10.023, 23.673], [11.171, 5.882, 20.129], [2.227, 0.982, 18.376], [5.437, 0.523, 14.397], [5.781, 5.85, 18.12], [4.568, 8.851, 15.269], [0.65, 4.929, 14.163], [2.82, 4.705, 16.637], [5.791, 5.291, 15.71], [5.578, 0.768, 17.856], [4.717, 6.321, 13.769], [4.108, 3.422, 19.422], [2.028, 5.215, 15.148], [2.612, 8.381, 18.585], [2.734, 7.432, 14.89], [10.91, 3.308, 19.628], [2.04, 3.315, 17.589], [7.184, 3.755, 14.651], [2.535, 3.052, 12.735], [9.475, 9.346, 16.073], [2.664, 10.158, 14.16], [9.184, 4.74, 16.646], [8.989, 2.125, 14.94]]}, "run_times": ["melt and quench of 2 cells with the learned potential PET-MAD, 64 runs (164 atoms): 2,429 to 6,359 s each on 4 vCPUs (AMD EPYC, Intel Xeon).", "r²SCAN relaxation in VASP, 128 runs (164 atoms): 1,006 to 4,947 s each on 16 vCPUs (AMD EPYC, Intel Xeon).", "HSE06 single point in VASP, 4 runs (164 atoms): 1,212 to 1,855 s each on 16 vCPUs (AMD EPYC)."]}